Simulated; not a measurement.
{"material": "I-4 Zr₃Te(101) on R-3m PdCoO₂(01-12)", "family": "joints between two conductors", "design": {"substrate": "PdCoO2", "film": "Zr3Te", "fit": 1}, "method": "One abrupt interface between two stoichiometric slabs in vacuum, at 0 K, with the film strained to the substrate. Each crystal was relaxed beforehand in r²SCAN+rVV10 in VASP. The learned potential PET-MAD ranked its faces and endings, and with D3 chose the arrangement, and but for a ferromagnet set the film's thinning and inner displacements and each slab's far face, which DFT holds as they are. r²SCAN+rVV10 in our DFT code (PAW, 480 eV, dipole correction) relaxed up to 6 Å on each side of the interface, and the same atoms of each slab alone, for up to three pairs of endings. The values are those of the pair with the highest work of separation less what its two cuts cost in the potential.", "check_against_measurements": {"summary": "The works were compared with published values for 30 pairs. The 6 pairs of solid elements, whose values rest on estimated surface energies, were 0.27 J/m² off (root mean square), but the 24 of a metal on a carbide, nitride or boride, mostly measured as liquid drops and then raised by 28% (the median by which the solid metals' calculated surface energies exceed their liquids' measured surface tensions), were 1.3 J/m² too high on average, and their differences hardly beat predicting none (1.15 against 1.26 J/m²). The work functions of 41 faces, nearly all of elements, were 0.31 eV off, and 0.11 eV too low on average. Works between other compounds, and the distance, are unchecked. About a fifth of the library was added after this comparison: most of its magnets, ordered alloys and semimetals, every crystal of over 24 atoms, and those with Pr, Nd or a noble gas.", "properties": {"work of separation": {"bar": "missed, with an error in a change of 1.18 J/m², against a bar of 0.45 and 1.44 for predicting no change", "least_change_taken_as_resolved": "1.45 J/m²"}, "contact potential": {"bar": "missed, with an error in a change of 0.41 eV, against a bar of 0.30 and 0.82 for predicting no change", "least_change_taken_as_resolved": "0.45 eV"}}}, "warnings": ["Nothing tests whether the two crystals would react, or whether this interface could be grown. Other faces, endings or oxygen contents can give very different values."], "caution": "Some of these results are doubtful; see the notes after them.", "substrate": {"formula": "PdCoO2", "space_group": "R-3m", "lattice_lengths_A": [2.817, 2.817, 17.74], "face": "(01-12)", "cells_in_the_ending": 1, "outer_planes_before_relaxing": "O, PdCo at 0.5 Å, O at 1.1 Å, O at 2.4 Å", "bare_work_function_eV": 5.02}, "film": {"formula": "Zr3Te", "space_group": "I-4", "lattice_lengths_A": [11.365, 11.365, 5.649], "face": "(101)", "cells_in_the_ending": 1, "outer_planes_before_relaxing": "Zr, ZrTe at 0.7 Å, ZrTe at 1.2 Å, Zr at 1.4 Å", "bare_work_function_eV": 3.36}, "fit": "1 cell of Zr₃Te(101) on 4 of PdCoO₂(01-12), with [11-1] along [4-1-3-1], in 69.1 Å² and 128 atoms; the film is strained by −0.9% and −3.4% in the plane and +2.2% along its normal", "values": {"work_of_separation_J_per_m2": 3.21, "shortest_distance_across_A": 2.02, "contact_potential_eV": -1.66}, "standard_errors": {}, "definitions": {"work_of_separation_J_per_m2": "The energy to part the interface into two relaxed slabs, with the film still strained.", "shortest_distance_across_A": "The shortest distance between an atom of the substrate and one of the film.", "contact_potential_eV": "The film's work function less the substrate's, on the bare faces that join."}, "search": ["the learned potential PET-MAD, with D3's dispersion, relaxed 48 placings of 3 pairs of endings, and has a work of separation of 3.35 J/m² for this one", "PdCoO₂ ends, before relaxing and in one cell of its face, in O, PdCo at 0.5 Å, O at 1.1 Å, O at 2.4 Å", "Zr₃Te ends, before relaxing and in one cell of its face, in Zr, ZrTe at 0.7 Å, ZrTe at 1.2 Å, Zr at 1.4 Å"], "other_endings": ["in the same DFT with Zr₃Te ending in Zr, Te at 0.4 Å, Zr₂ at 1.2 Å, Zr₃ at 1.7 Å, which ranks 0.35 J/m² behind: contact potential −1.46 eV and work of separation 2.85 J/m²"], "bonding": "shortest distance across 2.02 Å (Zr–O, the film's atom first); contacts within 1.17 times their covalent radii and 0.7 Å of both atoms' shortest: Zr–O 8.7 per nm² at 2.02–2.18 Å, Zr–Co 5.8 per nm² at 2.57–2.69 Å, Zr–Pd 1.4 per nm² at 2.61 Å, Te–Pd 2.9 per nm² at 2.63–3.04 Å", "structure": {"cell_A": [[5.634, 6.133, 0.0], [-5.634, 6.133, 0.0], [0.0, 0.0, 40.32]], "symbols": "O Co Pd O O Co Pd O O Co Pd O O Co Pd O O Co Pd O O Co Pd O O Co Pd O O Co Pd O O Co Pd O O Co Pd O O Co Pd O O Co Pd O O Co Pd O O Co Pd O O Co Pd O O Co Pd O O Co Pd O O Co Pd O O Co Pd O O Co Pd O Zr Te Zr Zr Zr Zr Zr Zr Te Zr Zr Zr Te Te Zr Zr Zr Te Zr Zr Zr Zr Zr Zr Te Zr Zr Zr Te Te Zr Zr Zr Te Zr Zr Zr Zr Zr Zr Te Zr Zr Zr Te Te Zr Zr", "substrate_atoms": 80, "positions_from_the_learned_potential_A": [[-1.41, 8.5, 6.94], [2.82, 3.41, 7.48], [-1.41, 6.62, 7.51], [4.23, 4.63, 7.92], [-2.82, 9.18, 9.28], [-1.41, 10.32, 9.79], [-2.82, 7.25, 9.82], [2.82, 5.32, 10.32], [-1.41, 9.83, 11.62], [2.82, 4.84, 12.15], [-1.41, 7.91, 12.15], [4.23, 5.98, 12.69], [2.82, 4.36, 13.98], [4.22, 5.51, 14.52], [-2.82, 8.57, 14.48], [-2.82, 6.65, 15.01], [4.21, 5.06, 16.39], [-2.81, 6.16, 16.88], [-1.45, 9.26, 16.84], [-1.4, 7.31, 17.32], [1.41, 2.37, 6.94], [0.0, 3.41, 7.48], [-4.22, 6.62, 7.51], [1.41, 4.63, 7.92], [0.0, 3.05, 9.28], [1.41, 4.19, 9.79], [0.0, 1.12, 9.82], [0.0, 5.32, 10.32], [1.41, 3.7, 11.62], [-0.0, 4.84, 12.15], [1.41, 1.77, 12.15], [1.41, 5.98, 12.68], [0.01, 4.35, 13.97], [1.41, 5.52, 14.48], [0.01, 2.43, 14.5], [-0.01, 0.51, 15.07], [1.41, 5.03, 16.34], [-5.56, 6.22, 16.92], [1.46, 2.2, 16.92], [-5.13, 5.92, 18.82], [1.41, 8.5, 6.94], [0.0, 9.54, 7.48], [1.41, 6.62, 7.51], [-4.22, 4.63, 7.92], [0.0, 9.18, 9.28], [1.41, 10.32, 9.79], [0.0, 7.25, 9.82], [0.0, 11.46, 10.32], [1.41, 9.83, 11.62], [0.0, 10.97, 12.15], [1.41, 7.91, 12.15], [-4.23, 5.98, 12.68], [-0.0, 10.51, 13.99], [-4.23, 5.51, 14.51], [-0.0, 8.58, 14.46], [0.0, 6.66, 14.93], [-4.2, 5.07, 16.38], [0.0, 6.21, 16.81], [1.41, 9.22, 16.86], [1.37, 7.31, 17.42], [-1.41, 2.37, 6.94], [-2.82, 3.41, 7.48], [4.23, 6.62, 7.51], [-1.41, 4.63, 7.92], [2.82, 9.18, 9.28], [-1.41, 4.19, 9.79], [2.82, 7.25, 9.82], [-2.82, 5.32, 10.32], [-1.41, 3.7, 11.62], [-2.82, 4.84, 12.15], [-1.41, 1.77, 12.15], [-1.41, 5.98, 12.67], [-2.82, 4.37, 13.98], [-1.41, 5.5, 14.49], [2.82, 8.57, 14.47], [2.82, 6.67, 15.0], [-1.39, 5.01, 16.32], [2.8, 6.21, 16.93], [-1.36, 3.01, 16.81], [4.21, 7.21, 17.62], [2.33, 2.99, 33.34], [0.56, 7.32, 33.38], [0.03, 4.47, 32.62], [2.72, 8.99, 32.25], [3.06, 5.89, 32.28], [-0.6, 9.63, 31.96], [-2.11, 7.0, 31.88], [0.18, 1.56, 31.53], [-4.11, 5.15, 31.01], [2.01, 3.71, 30.4], [0.82, 6.71, 30.4], [-1.35, 4.39, 30.03], [3.49, 7.73, 29.85], [-1.31, 8.44, 29.45], [4.74, 5.28, 29.27], [1.39, 9.4, 28.69], [-3.43, 6.55, 28.49], [0.67, 4.82, 27.99], [-0.11, 2.09, 27.67], [2.69, 6.77, 27.23], [3.12, 3.51, 27.11], [-0.54, 7.22, 26.95], [-2.09, 4.51, 26.72], [0.16, 11.47, 26.43], [1.49, 8.91, 25.72], [-3.67, 7.43, 25.35], [0.82, 4.28, 25.08], [-1.37, 2.05, 24.8], [3.48, 5.4, 24.72], [-1.34, 6.07, 24.34], [-0.97, 9.04, 24.14], [1.34, 6.98, 23.49], [-3.42, 4.17, 23.28], [0.66, 2.39, 22.77], [-0.14, 11.92, 22.53], [2.67, 4.43, 22.09], [-2.59, 7.13, 21.95], [-0.47, 4.87, 21.88], [3.58, 8.15, 21.56], [0.08, 9.01, 21.39], [1.5, 6.57, 20.43], [-3.75, 4.91, 20.04], [0.85, 1.67, 19.76], [4.13, 5.81, 19.27], [-2.25, 9.16, 19.69], [-1.32, 3.64, 19.33], [-1.13, 6.57, 19.18], [1.28, 4.46, 18.27]], "relaxed_positions_A": [[-1.41, 8.5, 6.94], [2.82, 3.41, 7.48], [-1.41, 6.62, 7.51], [4.23, 4.63, 7.92], [-2.82, 9.18, 9.28], [-1.41, 10.32, 9.79], [-2.82, 7.25, 9.82], [2.82, 5.32, 10.32], [-1.41, 9.83, 11.62], [2.82, 4.84, 12.15], [-1.41, 7.91, 12.15], [4.23, 5.98, 12.68], [2.82, 4.35, 13.97], [4.22, 5.5, 14.52], [-2.81, 8.55, 14.46], [-2.81, 6.64, 14.99], [4.24, 5.04, 16.38], [-2.82, 6.15, 16.87], [-1.39, 9.23, 16.77], [-1.39, 7.29, 17.28], [1.41, 2.37, 6.94], [0.0, 3.41, 7.48], [-4.22, 6.62, 7.51], [1.41, 4.63, 7.92], [0.0, 3.05, 9.28], [1.41, 4.19, 9.79], [0.0, 1.12, 9.82], [0.0, 5.32, 10.32], [1.41, 3.7, 11.62], [0.0, 4.84, 12.15], [1.41, 1.77, 12.15], [1.41, 5.98, 12.67], [0.01, 4.34, 13.96], [1.41, 5.51, 14.48], [-0.0, 2.41, 14.47], [-0.01, 0.5, 15.06], [1.41, 4.99, 16.33], [-5.54, 6.24, 16.91], [1.46, 2.28, 16.85], [-5.13, 5.99, 18.84], [1.41, 8.5, 6.94], [0.0, 9.54, 7.48], [1.41, 6.62, 7.51], [-4.22, 4.63, 7.92], [0.0, 9.18, 9.28], [1.41, 10.32, 9.79], [0.0, 7.25, 9.82], [0.0, 11.46, 10.32], [1.41, 9.83, 11.62], [0.0, 10.97, 12.15], [1.41, 7.91, 12.15], [-4.23, 5.98, 12.68], [0.0, 10.5, 13.98], [-4.23, 5.5, 14.51], [0.01, 8.57, 14.45], [0.01, 6.65, 14.93], [-4.21, 5.06, 16.38], [0.0, 6.16, 16.84], [1.39, 9.19, 16.85], [1.37, 7.29, 17.43], [-1.41, 2.37, 6.94], [-2.82, 3.41, 7.48], [4.23, 6.62, 7.51], [-1.41, 4.63, 7.92], [2.82, 9.18, 9.28], [-1.41, 4.19, 9.79], [2.82, 7.25, 9.82], [-2.82, 5.32, 10.32], [-1.41, 3.7, 11.62], [-2.82, 4.84, 12.15], [-1.41, 1.77, 12.15], [-1.41, 5.98, 12.66], [-2.82, 4.35, 13.97], [-1.41, 5.49, 14.48], [2.82, 8.55, 14.46], [2.82, 6.65, 15.0], [-1.41, 4.98, 16.29], [2.8, 6.15, 16.96], [-1.43, 2.99, 16.78], [4.2, 7.2, 17.58], [2.29, 2.96, 33.38], [0.52, 7.29, 33.41], [-0.01, 4.45, 32.65], [2.68, 8.96, 32.28], [3.02, 5.87, 32.31], [-0.64, 9.61, 31.99], [-2.16, 6.98, 31.91], [0.14, 1.54, 31.56], [-4.15, 5.13, 31.05], [1.97, 3.68, 30.43], [0.78, 6.69, 30.43], [-1.39, 4.36, 30.06], [3.45, 7.7, 29.88], [-1.35, 8.41, 29.49], [4.7, 5.26, 29.3], [1.35, 9.37, 28.72], [-3.47, 6.53, 28.52], [0.63, 4.8, 28.02], [-0.15, 2.07, 27.7], [2.65, 6.75, 27.26], [3.08, 3.48, 27.14], [-0.58, 7.2, 26.98], [-2.13, 4.49, 26.75], [0.12, 11.45, 26.46], [1.45, 8.89, 25.76], [-3.71, 7.41, 25.38], [0.78, 4.26, 25.12], [-1.41, 2.03, 24.83], [3.44, 5.38, 24.75], [-1.38, 6.05, 24.37], [-1.01, 9.01, 24.17], [1.29, 6.94, 23.49], [-3.45, 4.17, 23.33], [0.65, 2.39, 22.81], [-0.17, 11.93, 22.56], [2.66, 4.4, 22.1], [-2.6, 7.12, 21.96], [-0.54, 4.82, 21.87], [3.53, 8.16, 21.58], [0.1, 8.99, 21.43], [1.47, 6.54, 20.46], [-3.77, 4.93, 20.07], [0.84, 1.73, 19.83], [4.14, 5.83, 19.27], [-2.23, 9.17, 19.69], [-1.36, 3.62, 19.33], [-1.12, 6.59, 19.15], [1.28, 4.46, 18.28]], "largest_force_eV_per_A": 0.042}, "notes_on_the_results": {"known_limit": "The crystals have begun to react or mix, which the values include, where atoms have lost at least half of their shortest bonds to their own crystal and are bonded to the other: 1 Pd of PdCoO₂ (from O to Zr) and 1 O of PdCoO₂ (from Co to Zr). Where a line on other endings gives only their values, their warnings weren't printed. Such an ending may have a field, charge in its bands, next to no gap or rearranged atoms, as about half of those in a test of junctions did. ", "warnings": ["The interface has rearranged, moving an atom of O in PdCoO₂ by 2.1 Å. The work includes that, and another search could end elsewhere."]}, "run_times": ["structure search with the learned potential PET-MAD and D3 (128 atoms): 301 s on 16 vCPUs (AMD EPYC).", "r²SCAN+rVV10 relaxation of a slab in our DFT code, 5 runs (48 to 128 atoms): 60 to 321 s each on 16 vCPUs (AMD EPYC, Intel Xeon).", "r²SCAN+rVV10 single point of a slab in our DFT code, 5 runs (48 to 128 atoms): 41 to 772 s each on 16 vCPUs (AMD EPYC)."]}